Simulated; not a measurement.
{"formula": "Zr2NbPt", "space_group": "P4/mmm", "property": "orbital make-up of the electronic states", "method": {"name": "r²SCAN, with Löwdin's projections of the states", "program": "our DFT code", "known_error": "In our tests on 61 crystals, our DFT code and VASP agreed within 0.05 eV on a centre and 1 point on a share nine times in ten, but another choice of orbitals often changes a share by 10 to 60% of itself, and typically moves a centre by 0.1 eV, or by 0.3 for an early metal's d and 0.7 for a metal's p."}, "notes": ["Our DFT code projects the states on free atoms' orbitals, made orthogonal by Löwdin's method, and our own script averages over energy, so counts and shares are approximate.", "A shell's centre is the mean energy of the middle 80% of its filled states, over all its element's atoms, and its marks are the means around their 10% and 90% points. Its count includes its share of the bonds, so a formally empty shell has one too.", "Energies are from the Fermi level, and states are counted down to −12 eV, or −17 for Zr 4d and Nb 4d. A shell may have gaps between its marks, so its centre is a mean and needn't be a level. Weight in a distant band can pull a mark far out, and the centre too.", "Densities of states are of both spins, and are converged to about 5%, except beside narrow peaks and in dips. Those at the Fermi level are averaged over about 0.1 eV, so beside a steep edge they take in its tail.", "The rest of the states lies in shells that aren't named, such as most elements' outer s, or in no orbital, as between the atoms. Most metals' empty p shells aren't projected on, so their neighbours' counts and shares take in part of that weight.", "These states are calculated without spin–orbit coupling, which would split Pt 5d."], "structure": {"cell": {"a": 4.687, "c": 3.457}, "sites": [["Zr", "2e", 0, 0.5, 0.5], ["Nb", "1a", 0, 0, 0], ["Pt", "1c", 0.5, 0.5, 0]], "relaxed_in": "r²SCAN", "starting_structure": "a calculated one from the Alexandria database"}, "values": {"filled_shells": {"Zr 4d": {"electrons_per_atom": 3.0, "centre_eV": -1.95, "lower_mark_eV": -4.6, "upper_mark_eV": -0.3}, "Nb 4d": {"electrons_per_atom": 4.5, "centre_eV": -1.28, "lower_mark_eV": -3.6, "upper_mark_eV": -0.2}, "Pt 5d": {"electrons_per_atom": 8.8, "centre_eV": -3.96, "lower_mark_eV": -4.7, "upper_mark_eV": -2.5}}, "states_at_the_fermi_level_per_eV_per_atom": 0.85, "mean_states_per_eV_per_atom_in_ranges_from_the_fermi_level": {"−1.5 to 0 eV": 1.09, "−0.3 to 0 eV": 1.37, "0 to 0.3 eV": 0.71, "0 to 1.5 eV": 0.8}, "shares_at_the_fermi_level_percent": {"Nb 4d": 40, "Zr 4d": 38, "Pt 5d": 7, "the rest": 15}, "states_at_the_fermi_level_per_eV_per_atom_of_its_element": {"Zr 4d": 0.64, "Nb 4d": 1.38, "Pt 5d": 0.22}}, "ground_state": {"method": "r²SCAN", "program": "our DFT code", "energy_above_hull_meV_per_atom": 94, "magnetic_order": "none"}, "notes_on_the_results": {"notes": ["Within 1.5 eV of the Fermi level the density of states, per eV and atom and averaged over about 0.1 eV, is highest (1.55) at −0.30 eV. It stays above half of that from −1.33 to +0.03 eV. Within 1.5 eV of the Fermi level it is lowest (0.60) at +0.90 eV."]}, "run_times": {"this_property": ["Our DFT code, r²SCAN single point with density of states (4 atoms, 640 k-points, 3,724-point k-mesh for the density of states): 58 s on 4 vCPUs (Intel Xeon)."]}}